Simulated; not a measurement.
{"formula": "Sr2Pd4InSi3", "space_group": "P-4m2", "property": "relaxed structure and formation energy", "method": {"name": "r²SCAN", "program": "dft", "known_error": "On alloys and other crystals with few anions or none in our tests, it missed measured formation enthalpies by 0.05 eV per atom and volumes by 1.5% on average. Its competing phases and elements may have used any of our builds. Put on one zero, their energies agreed within 0.13 meV per atom in nine of ten, but about one magnetic run in fifty ended in another state."}, "notes": ["A learned potential took the relaxation's first steps, and DFT finished it. No distortion of lower symmetry was looked for, except any that an order of spins or orbitals brings, so the crystal may be unstable against one.", "The hull is built from a list of measured and predicted phases of these elements, in the same method. Most of those were relaxed by a learned potential and then loosely by DFT, which in a few left the potential's cell as it was.", "In our tests the cohesive energies of 22 transition metals missed by 0.4 eV per atom on average, and a compound carries its elements' errors in proportion.", "The states at the Fermi level are averaged over about 0.1 eV.", "A label such as Pd1 counts that element's sites, in the structure's order.", "Our list of phases has no other structure of this formula, so none was compared."], "values": {"formation_energy_eV_per_atom": -0.715, "energy_above_hull_meV_per_atom": 47, "cohesive_energy_eV_per_atom": 4.35, "band_gap_eV": 0.0, "states_at_fermi_level_per_eV_per_atom": 0.51, "unenhanced_sommerfeld_coefficient_mJ_per_K2_per_mol_of_atoms": 1.19, "density_g_per_cm3": 6.79, "volume_Å3_per_atom": 19.57, "magnetic_order": "none", "dimensions_of_bonding": 3, "is_polar": false, "nearest_neighbours_Å": {"Pd–Si": 2.44, "Pd–In": 2.66, "Sr–Pd": 3.27}, "neighbours": {"Sr": "8 Pd (4 at 3.27 and 4 at 3.33 Å), 6 Si (4 at 3.36 and 2 at 3.42 Å) and 2 In at 3.42 Å [1 more Si at 3.70 Å]", "Pd1 and Pd2": "4 Si at 2.48 Å, 4 Pd at 3.08 Å and 4 Sr at 3.33 Å", "Pd3": "3 Si (1 at 2.44 and 2 at 2.66 Å), 2 In at 2.66 Å and 4 Sr at 3.27 Å", "In": "4 Pd at 2.66 Å, 4 Si at 3.08 Å and 4 Sr at 3.42 Å [distorted cuboctahedron]", "Si1": "4 Pd at 2.66 Å, 4 In at 3.08 Å and 4 Sr at 3.42 Å [distorted cuboctahedron]", "Si2": "5 Pd (1 at 2.44 and 4 at 2.48 Å) and 4 Sr at 3.36 Å [1 more Sr at 3.70 Å]"}, "shortest_distances_of_other_pairs_Å": {"Si–Si": 3.88}, "lowest_mixture_of_other_formulas": [{"formula": "SrPd2Si2", "space_group": "I4/mmm", "share_of_atoms": 0.5, "formation_energy_eV_per_atom": -0.763, "structure_is_from": "the Materials Project"}, {"formula": "SrPd2InSi", "space_group": "P4/nmm", "share_of_atoms": 0.5, "formation_energy_eV_per_atom": -0.762, "structure_is_by_analogy": true}], "energy_above_that_mixture_meV_per_atom": 47}, "structure": {"cell": {"a": 4.357, "c": 10.314}, "sites": [["Sr", "2g", 0, 0.5, 0.2438], ["Pd", "1a", 0, 0, 0], ["Pd", "1b", 0.5, 0.5, 0], ["Pd", "2g", 0, 0.5, 0.6486], ["In", "1c", 0.5, 0.5, 0.5], ["Si", "1d", 0, 0, 0.5], ["Si", "2g", 0, 0.5, 0.8854]], "relaxed_in": "r²SCAN", "before_relaxation": {"source": "a calculated one from the Alexandria database", "space_group": "P-4m2", "cell": {"a": 4.424, "c": 10.217}, "sites": [["Sr", "2g", 0, 0.5, 0.2436], ["Pd", "1a", 0, 0, 0], ["Pd", "1b", 0.5, 0.5, 0], ["Pd", "2g", 0, 0.5, 0.6488], ["In", "1c", 0.5, 0.5, 0.5], ["Si", "1d", 0, 0, 0.5], ["Si", "2g", 0, 0.5, 0.8869]]}}, "notes_on_the_results": {"notes": ["The formation energy is relative to fcc Sr (ferromagnetic in r²SCAN, unlike the real metal; the moments lower that metal by about 8 meV per Sr atom), fcc Pd (ferromagnetic in r²SCAN, unlike the real metal; the moments lower that metal by about 10 meV per Pd atom), tetragonal In and diamond Si.", "No lower state came from starting with parallel spins."]}, "run_times": {"relaxation_and_ground_state": ["The learned potential PET-MAD, first guess at the structure, which DFT may not use (10 atoms): 13 s on 4 vCPUs (AMD EPYC).", "r²SCAN single point, 5 runs (10 atoms): from 12 s (192 k-points, light settings) to 25 s (192 k-points, spin-polarised, light settings) on 4 vCPUs (AMD EPYC), summing to 98 s.", "r²SCAN relaxation (10 atoms, 196 k-points, 5 steps): 29 s on 4 vCPUs (AMD EPYC).", "r²SCAN single point with band energies (10 atoms, 256 k-points, bands at 115 k-points): 19 s on 16 vCPUs (AMD EPYC).", "Together these used 14 vCPU-minutes."]}}